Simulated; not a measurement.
{"formula": "RuRhZnSn", "space_group": "F-43m", "property": "surface energy and work function", "of": {"face": "(1 0 0)", "termination": "half a plane of ZnSn, with RuRh at 1.55 Å beneath it as cut"}, "method": {"name": "r²SCAN on a slab", "program": "dft", "known_error": "In our r²SCAN tests, work functions were 0.2 eV too low on average and up to 0.7 (37 faces of 16 crystals), and five elements' mean surface energies within 21% of measurement; compounds' are untested."}, "notes": ["The surface stress is rough: in our test on one face of a metal, it went from 0.8 to 1.9 N/m with the mesh and the thickness.", "The cut leaves half of one plane on each side, and a face that ends in a whole plane can have very different values.", "The cut breaks 20.8 Zn–Sn (3.10 Å), 10.4 Rh–Sn (2.68 Å), 10.4 Rh–Zn (2.68 Å), 10.4 Ru–Rh (3.10 Å), 10.4 Ru–Sn (2.68 Å) and 10.4 Ru–Zn (2.68 Å) bonds per nm², for the two new faces together.", "The slab is bare and stoichiometric. A learned potential (PET-OMat) chose its cut and starting positions, from which r²SCAN relaxed it. A reconstruction may have been missed, and no other thickness was tried.", "The values leave out spin–orbit coupling."], "values": {"surface_energy_J_per_m2": 2.21, "work_function_eV": 4.42, "tensile_surface_stress_averaged_over_directions_N_per_m": 1.6, "outer_atoms_move_out_from_slab_middle_A": {"Sn": -0.16, "Zn": -0.23}}, "structure": {"cell": {"a": 6.195}, "sites": [["Ru", "4a", 0, 0, 0], ["Rh", "4b", 0.5, 0.5, 0.5], ["Zn", "4c", 0.25, 0.25, 0.25], ["Sn", "4d", 0.75, 0.75, 0.75]], "relaxed_in": "r²SCAN", "starting_structure": "a calculated one from the Alexandria database", "slab": {"atoms": 40, "thickness_A": 15.5, "surface_cell": {"a": 6.2, "b": 6.2, "gamma": 90.0}}}, "ground_state": {"method": "r²SCAN", "program": "dft", "energy_above_hull_meV_per_atom": 2, "magnetic_order": "none"}, "notes_on_the_results": {"notes": ["Another cut of this face gives 2.35 J/m², as the mean of its two sides.", "Another cut of this face gives 2.25 J/m²."]}, "run_times": {"this_property": ["The learned potential PET-OMat, first guess at the structure, which DFT may not use (4 atoms): 8 s on 4 vCPUs (AMD EPYC).", "The learned potential PET-OMat, screening and relaxations of candidate slabs, 3 runs (at most 112 atoms): from 17 s (1 face) to 58 s (8 faces) on 16 vCPUs (AMD EPYC), summing to 95 s.", "r²SCAN relaxation in a fixed cell, 6 runs (cell with vacuum): from 9 s (16 atoms, 81 k-points, 5 steps) to 2.0 min (40 atoms, 36 k-points, 6 steps) on 16 vCPUs, summing to 5.8 min.", "r²SCAN single point, 6 runs: from 24 s (20 atoms, 169 k-points, cell with vacuum) to 74 s (28 atoms, 117 k-points, cell with vacuum) on 16 vCPUs, summing to 4.5 min.", "r²SCAN single point, 5 runs: from 53 s (4 atoms, 3,549 k-points) to 2.1 min (8 atoms, 1,701 k-points) on 4 vCPUs (Intel Xeon), summing to 7.1 min.", "Together these used 3.6 vCPU-hours.", "These runs were for 6 cuts of its faces together."]}}